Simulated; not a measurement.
{"formula": "Sr4RhTaO8", "space_group": "Cmmm", "property": "point defect", "of": {"defect": "Ta on Rh's site"}, "method": {"name": "HSE06 supercell at one k-point, with the atoms held where r²SCAN left them after a search in PBEsol, and corrected for its size", "program": "VASP 6.6.1, with our DFT code for the band gap and the permittivities, and pydefect 0.10.1 for the correction"}, "notes": ["Charges from +2 to 0 were calculated, in a supercell of 84 atoms whose images lie 11.1 Å apart. There, at one mean-value k-point, away from Γ, VASP relaxed ten defect structures with PBEsol, and then, with r²SCAN, the best at each charge that the defect held. A relaxation stops, often at its first step in the second functional, once it is predicted to gain under 4 meV more in the first or 8 meV in the second, and that gain is counted. One that runs out of steps may have up to 50 meV left. The size correction (after Kumagai and Oba) uses a static permittivity of 13 to 21 by axis.", "Where Ta has a partly filled d or f shell, its levels are less sure, since its structures and spins come from semilocal functionals, and a hybrid too can misplace such a shell.", "Each charge's spin was chosen at a k-point that splits degenerate levels, and in PBEsol unless another came close there, so a higher one may be the true one. Only the nearest neighbours are listed, so longer bonds may be left out.", "In such a compound of Rh and Ta, HSE06's gap may be too wide as well as too narrow, and the levels' depths err with it.", "The remaining notes are on the crystal's structure and ground state.", "In our tests on compounds of Rh, Ir, Pd, Pt or Au with oxygen or a halogen, the gap in r²SCAN was typically 30 to 50% narrower than HSE06's, which may itself be too wide."], "caution": "Some of these results are doubtful; see the notes after them.", "values": {"host_band_gap_eV": 3.5, "stable_charges": null, "transition_levels": [{"charges": "+2/+1", "above_valence_band_eV": null, "below_conduction_band_eV": null}, {"charges": "+1/0", "above_valence_band_eV": null, "below_conduction_band_eV": null}]}, "structure": {"cell": {"a": 5.574, "b": 12.697, "c": 5.568}, "sites": [["Sr", "4i", 0, 0.3524, 0], ["Sr", "4j", 0, 0.1453, 0.5], ["Rh", "2a", 0, 0, 0], ["Ta", "2c", 0.5, 0, 0.5], ["O", "4i", 0, 0.1642, 0], ["O", "4j", 0, 0.34, 0.5], ["O", "8o", 0.2529, 0, 0.2539]], "relaxed_in": "r²SCAN", "starting_structure": "a guess, made by putting other elements into another crystal's structure, and relaxing or resizing it with learned potentials"}, "ground_state": {"method": "r²SCAN", "program": "our DFT code", "energy_above_hull_meV_per_atom": 0, "magnetic_order": "none"}, "notes_on_the_results": {"notes": ["VASP then ran HSE06 on two of the defect's structures and on the perfect cell, with the atoms held. Those are the states that were stable in r²SCAN or might become so, with any other spin that lay lowest in PBEsol but that neither of the two could hold, and the hybrid hasn't tested any other charge. The valence-band top is the perfect cell's highest level, moved by r²SCAN's step from its k-point to the true top, and the gap of 3.5 eV is HSE06's by our DFT code. These values leave out spin–orbit coupling, which hardly changes the ground state's gap.", "The study in r²SCAN has these doubts. An electron traps itself beside it by 0.20 eV, and in the perfect crystal by 0.29 eV, so the defect hardly binds it, and the energy and levels at a charge of +1 aren't counted. The hybrid ran only on its structures, so a level beside a charge of +1 isn't settled here either.", "As the Fermi level rises through the gap, the defect's charge seems to go from +2 to +1, then 0. (+2/+1) isn't settled, and came out 3.16 eV above the valence-band top and 0.34 eV below the conduction-band bottom. (+1/0) isn't settled: at a charge of 0, a further electron may well be held like the one before it, but this method can't show by how much. It isn't known whether the defect can turn negative.", "Counting from the valence-band top, the study from r²SCAN's energies, in the same gap, has (+2/+1) at 3.30 eV; (+1/0) not settled. That study's energy at a charge of +1 isn't plain r²SCAN's, whose self-interaction tends to spread a carrier. The trapped electron's energy is taken from its orbital, as calculated in the same structure without that carrier. Not all of that study's levels are settled.", "At a charge of +2, it has 6 O at 1.97 Å, where Rh had 6 O at 2.00 to 2.09 Å. At a charge of +1, with one unpaired electron and 63% of the atoms' spin on one Ta, it has 6 O at 2.01 Å, where Rh had 6 O at 2.00 to 2.09 Å."], "on_the_method": {"known_error": "This sort of defect wasn't checked systematically, but donors' levels deeper than 0.1 eV were 0.3 eV from measured ones on average, and anion vacancies' 0.5 eV."}}, "run_times": {"this_property": ["Our DFT code, r²SCAN single point (14 atoms, 48 k-points): 13 s on 4 vCPUs (Intel Xeon).", "Our DFT code, HSE06 single point with band energies (14 atoms, 48 k-points, bands at 3 k-points): 2.2 min on 16 vCPUs (Intel Xeon).", "Our DFT code, r²SCAN single point with band energies (14 atoms, 162 k-points, bands at 4 k-points): 22 s on 4 vCPUs (Intel Xeon).", "Our DFT code, r²SCAN DFPT Γ-point phonons, permittivity and Born charges with their ground state (14 atoms, 96 k-points, further k-points of its own for the field's response): 52 s on 16 vCPUs (AMD EPYC).", "pydefect, finite-size charge corrections, 12 runs: 2 to 6 s each on 4 vCPUs (Intel Xeon), summing to 40 s.", "Its runs, timed or not, include those on the perfect crystal, and the semilocal search for the defect's structures."]}}